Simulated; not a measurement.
{"formula": "Ho2O2Se", "space_group": "P-3m1", "property": "orbital make-up of the electronic states", "method": {"name": "r²SCAN, with Löwdin's projections of the states", "program": "our DFT code", "known_error": "In our tests on 61 crystals, our DFT code and VASP agreed within 0.05 eV on a centre and 1 point on a share nine times in ten, but another choice of orbitals often changes a share by 10 to 60% of itself, and typically moves a centre by 0.1 eV, or by 0.3 for an early metal's d and 0.7 for a metal's p."}, "notes": ["Our DFT code projects the states on free atoms' orbitals, made orthogonal by Löwdin's method, and our own script averages over energy, so counts and shares are approximate.", "A shell's centre is the mean energy of the middle 80% of its filled states, over all its element's atoms, and its marks are the means around their 10% and 90% points. Its count includes its share of the bonds, so a formally empty shell has one too.", "What a shell has below the lowest energy that is counted, as in the 2s bands of N, O and F, is left out, so its count can be short.", "Energies are from the valence-band top, and states are counted down to −12 eV. A shell may have gaps between its marks, so its centre is a mean and needn't be a level. Weight in a distant band can pull a mark far out, and the centre too.", "The shares of the highest filled and the lowest empty state are means over any states that are degenerate with them. Those within 0.3 eV can differ, since a flatter band nearby can outweigh that state.", "The rest of the states lies in shells that aren't named, such as most elements' outer s, or in no orbital, as between the atoms. Most metals' empty p shells aren't projected on, so their neighbours' counts and shares take in part of that weight.", "The d shell of Ho is wide enough to take in part of the neighbours' states, so its weight in the filled states can be too high.", "These states are calculated without spin–orbit coupling, which would split Se 4p.", "The remaining notes are on the crystal's structure and ground state.", "Ho is calculated as trivalent, with its 4f electrons held in the core, so their moment and levels are left out. Its PAW file is pslibrary's, regenerated with an added f projector that was set by agreement with VASP.", "The gap in r²SCAN is usually too narrow, but the 4f levels that are left out, above all Pr's and Tb's, can really lie inside a wide gap, and make the real one narrower still."], "structure": {"cell": {"a": 3.8, "c": 6.754}, "sites": [["Ho", "2d", "1/3", "2/3", 0.2915], ["O", "2d", "1/3", "2/3", 0.6253], ["Se", "1a", 0, 0, 0]], "relaxed_in": "r²SCAN", "starting_structure": "a measured one from the Crystallography Open Database"}, "values": {"filled_shells": {"Ho 5d": {"electrons_per_atom": 1.4, "centre_eV": -3.59, "lower_mark_eV": -5.3, "upper_mark_eV": -1.6}, "O 2p": {"electrons_per_atom": 4.9, "centre_eV": -3.55, "lower_mark_eV": -4.6, "upper_mark_eV": -2.0}, "Se 4p": {"electrons_per_atom": 4.7, "centre_eV": -1.93, "lower_mark_eV": -3.9, "upper_mark_eV": -0.7}}, "shares_within_0.3_eV_of_the_valence_band_top_percent": {"Se 4p": 84, "Ho 5d": 8, "O 2p": 7, "the rest": 1}, "shares_within_0.3_eV_of_the_conduction_band_bottom_percent": {"Ho 5d": 82, "O 2p": 8, "Se 4p": 1, "the rest": 9}, "shares_of_the_highest_filled_state_percent": {"Se 4p": 87, "O 2p": 8, "Ho 5d": 4, "the rest": 1}, "shares_of_the_lowest_empty_state_percent": {"Ho 5d": 89, "O 2p": 7, "the rest": 4}}, "ground_state": {"method": "r²SCAN", "program": "our DFT code", "energy_above_hull_meV_per_atom": 0, "magnetic_order_without_4f_moments": "none"}, "notes_on_the_results": {"notes": ["The remaining notes are on the crystal's structure and ground state.", "An estimate puts this formula's other structure higher. It rests on a stored DFT result in VASP's r²SCAN+rVV10, shifted by a fit to the scale of our DFT code's r²SCAN. Only the shift depends on a structure that a learned potential relaxed."]}, "run_times": {"this_property": ["Our DFT code, r²SCAN single point with density of states (5 atoms, 256 k-points, 2,312-point k-mesh for the density of states): 16 s on 4 vCPUs (AMD EPYC)."]}}